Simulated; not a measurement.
{"formula": "Na3Ce2Cl8", "space_group": "C2/m", "property": "magnetic ground state among collinear orders", "method": {"name": "r²SCAN+U (U = 1 eV on Ce)", "program": "dft", "known_error": "On oxides and halides of Ce and uranium we have tested it on only two measured magnets, which are too few to give its error."}, "notes": ["The moments are spins alone, and a site's is that within a sphere whose radius is about 0.4 of its atom's shortest bond.", "The polarisation is averaged over about 0.1 eV."], "caution": "Some of these results are doubtful; see the notes after them.", "structure": {"cell": {"a": 14.77, "b": 7.932, "c": 6.71, "beta": 109.61}, "sites": [["Na", "2a", 0, 0, 0], ["Na", "4h", 0, 0.2615, 0.5], ["Ce", "4i", 0.2619, 0, 0.8235], ["Cl", "4i", 0.1117, 0, 0.4263], ["Cl", "4i", 0.3821, 0, 0.5804], ["Cl", "8j", 0.1248, 0.2328, 0.9191]], "relaxed_in": "r²SCAN+U (U = 1 eV on Ce)", "starting_structure": "a calculated one from the Alexandria database"}, "values": {"magnetic_order": "ferromagnetic", "kind_of_order_is_decided_in_this_method": false, "net_moment_μB_per_formula_unit": 3.0, "magnetisation_T": 0.094, "site_moments_μB": {"Ce": 1.41}, "spin_polarisation_at_fermi_level_percent": 100, "whole_band_gap_of_the_insulating_spin_eV": 5.62, "list_of_orders": [{"order": "parallel spins", "energy_meV_per_magnetic_atom": 0}, {"order": "spins opposed in half of the Ce–Ce pairs at 4.69 Å, half at 5.80 Å, none at 6.63 Å and none at 6.71 Å", "energy_meV_per_magnetic_atom": 0.4}, {"order": "spins opposed in none of the Ce–Ce pairs at 4.69 Å, all at 5.80 Å, none at 6.63 Å and all at 6.71 Å", "energy_meV_per_magnetic_atom": 0.7}, {"order": "spins opposed in none of the Ce–Ce pairs at 4.69 Å, all at 5.80 Å, all at 6.63 Å and all at 6.71 Å", "energy_meV_per_magnetic_atom": 0.7}, {"order": "spins opposed in all of the Ce–Ce pairs at 4.69 Å, all at 5.80 Å, all at 6.63 Å and none at 6.71 Å", "energy_meV_per_magnetic_atom": 12.9}]}, "ground_state": {"method": "r²SCAN+U", "program": "dft", "energy_above_hull_meV_per_atom": 79}, "notes_on_the_results": {"notes": ["By their coarse meshes of k-points, the list's energies can be several meV off.", "The magnetic order is undecided, since the lowest states are too close to rank with confidence. One of them has opposed spins and no net moment, and the values are for another.", "This is the lowest state found from 14 collinear starts. The list's distances and energies, per Ce, are from rougher runs with fewer k-points, on the structure relaxed from parallel spins. With the two compared states relaxed and with the full k-points, the best other state (spins opposed in none of the pairs at 4.69 Å, none at 5.80 Å, all at 6.63 Å and none at 6.71 Å) lies within 0.1 meV per Ce of it. The list leaves out further states, from +1.0 up.", "The electrons with a U may settle in several states, and this is the lowest that a search found in this cell. The moment on Ce is the spin alone, without the orbital moment, which opposes the spin and is usually larger. A run that starts from free atoms' orbitals, with high parallel spins, ends instead in another metallic state. That lies 4 meV per atom above the lowest state that a search of the orbitals finds, with both on a starting guess that a learned potential had relaxed and DFT hadn't.", "It is a half-metal, with its gap in the minority spin.", "The crystal comes out as a metal with its U, which suits insulators: a U favours moments, and an order of charges or orbitals that would open a gap can be missed."]}}